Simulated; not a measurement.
{"formula": "YIn(BO3)2", "space_group": "R-3", "property": "relaxed structure and formation energy", "method": {"name": "r²SCAN", "program": "dft", "known_error": "On oxides and halides in our tests, it missed measured formation enthalpies by 0.07 eV per atom and volumes by 1% on average. Its competing phases and elements may have used any of our builds. Put on one zero, their energies agreed within 0.13 meV per atom in nine of ten, but about one magnetic run in fifty ended in another state."}, "notes": ["A learned potential took the relaxation's first steps, and DFT finished it. No distortion of lower symmetry was looked for, except any that an order of spins or orbitals brings, so the crystal may be unstable against one.", "The hull is built from a list of measured and predicted phases of these elements, in the same method. Most of those were relaxed by a learned potential and then loosely by DFT, which in a few left the potential's cell as it was.", "In our tests the cohesive energies of 22 transition metals missed by 0.4 eV per atom on average, and a compound carries its elements' errors in proportion.", "Our list of phases has no other structure of this formula, so none was compared.", "The gap in r²SCAN is typically 20 to 30% too narrow, by our tests."], "structure": {"cell": {"a": 4.903, "c": 16.107}, "sites": [["Y", "3a", 0, 0, 0], ["In", "3b", 0, 0, 0.5], ["B", "6c", 0, 0, 0.245], ["O", "18f", 0.0096, 0.2855, 0.2469]], "relaxed_in": "r²SCAN", "before_relaxation": {"source": "a calculated one, made by putting other elements into a structure from the Materials Project or the Crystallography Open Database and relaxing it with the learned potential PET-OMat", "space_group": "R-3", "cell": {"a": 4.946, "c": 16.279}, "sites": [["Y", "3a", 0, 0, 0], ["In", "3b", 0, 0, 0.5], ["B", "6c", 0, 0, 0.2452], ["O", "18f", 0.0065, 0.2838, 0.2472]]}}, "values": {"formation_energy_eV_per_atom": -2.817, "energy_above_hull_meV_per_atom": 15, "cohesive_energy_eV_per_atom": 6.41, "band_gap_eV": 4.69, "gap_is_direct": false, "least_direct_gap_eV": 5.16, "density_g_per_cm3": 4.77, "volume_Å3_per_atom": 11.18, "magnetic_order": "none", "dimensions_of_bonding": 3, "is_polar": false, "nearest_neighbours_Å": {"B–O": 1.38, "In–O": 2.17, "Y–O": 2.28}, "neighbours": {"Y": "6 O at 2.28 Å [YO₆ octahedron, angles 87 to 93°]", "In": "6 O at 2.17 Å [InO₆ octahedron]", "B": "3 O at 1.38 Å", "O": "1 B at 1.38 Å, 1 In at 2.17 Å and 1 Y at 2.28 Å"}, "shortest_distances_of_other_pairs_Å": {"Y–In": 3.9}, "lowest_mixture_of_other_formulas": [{"formula": "InBO3", "space_group": "R-3c", "share_of_atoms": 0.5, "formation_energy_eV_per_atom": -2.287, "structure_is_from": "the Materials Project"}, {"formula": "YBO3", "space_group": "Cmcm", "share_of_atoms": 0.5, "formation_energy_eV_per_atom": -3.377, "structure_is_from": "the Materials Project"}], "energy_above_that_mixture_meV_per_atom": 15}, "notes_on_the_results": {"notes": ["Through its 6 O, Y shares corners with 6 In and 6 B. Through its 6 O, In shares corners with 6 Y and 6 B. Through its 3 O, B shares corners with 3 Y and 3 In.", "The formation energy is relative to hcp Y (ferromagnetic in r²SCAN, unlike the real metal; the moments lower that metal by about 40 meV per Y atom), tetragonal In, α-rhombohedral B and O₂ molecules.", "No moments survive from a start with parallel spins.", "The band gap is indirect, from the zone-boundary point k = (0.5, 0, 0.5) to Γ. The least direct gap lies at Γ. Here k is in the reciprocal axes of the conventional cell."]}, "run_times": {"relaxation_and_ground_state": ["The learned potential PET-MAD, first guess at the structure, which DFT may not use (10 atoms): 8 s on 4 vCPUs (Intel Xeon).", "r²SCAN single point, 2 runs (10 atoms): 9 s (98 k-points, spin-polarised) and 12 s (432 k-points) on 4 vCPUs (AMD EPYC).", "r²SCAN relaxation (10 atoms, 98 k-points, 4 steps): 9 s on 4 vCPUs (AMD EPYC).", "r²SCAN single point with band energies, 3 runs (10 atoms, 98 k-points): from 5 s (bands at 19 k-points) to 10 s (bands at 139 k-points) on 4 vCPUs (AMD EPYC), summing to 21 s.", "Together these used 3.9 vCPU-minutes."]}}